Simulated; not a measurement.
{"formula": "CuSO4", "space_group": "P-42c", "property": "refractive index and optical absorption", "method": {"name": "r²SCAN by independent particles, moved to HSE06's gap, without excitons, local fields, phonons or spin–orbit coupling", "program": "dft", "known_error": "We have no test on magnets, and in our tests on 54 other crystals with direct gaps over 1.2 eV, it missed the refractive index measured below the gap by 3% on average."}, "notes": ["The onsets share the error of HSE06's gap. In our tests on nine magnetic oxides of copper, HSE06's gap was always wider than the measured one, by 1.4 eV on average.", "Coordinates of k are in the reciprocal axes of the conventional cell.", "The remaining notes are on the crystal's structure and ground state.", "r²SCAN can choose the wrong magnetic order, or give one to a crystal that really has none."], "caution": "Some of these results are doubtful; see the notes after them.", "structure": {"cell": {"a": 4.955, "c": 6.252}, "sites": [["Cu", "2e", 0, 0, 0], ["S", "2b", 0.5, 0, 0.25], ["O", "8n", 0.1741, 0.3246, 0.6154]], "relaxed_in": "r²SCAN", "starting_structure": "a calculated one from the Alexandria database"}, "values": {"refractive_index_at_long_wavelengths": 1.83, "electronic_permittivity": 3.33, "refractive_index_at_589_nm": 1.93, "refractive_index_at_589_nm_by_polarisation": {"across c": 1.96, "along c": 1.86}, "birefringence_at_long_wavelengths": 0.069, "birefringence_at_589_nm": 0.097, "abbe_number": 8.6, "onset_of_direct_absorption_at_1_per_μm_eV": 3.37, "onset_above_band_gap_eV": 0.2, "onset_of_direct_absorption_at_10_per_μm_eV": 3.37, "direct_absorption_at_589_nm_per_μm": 0, "efficiency_of_an_ideal_solar_cell_0.5_μm_thick_by_direct_absorption_percent": 1.8}, "measured": ["Measured on CuSO4 (orthorhombic): refractive index 1.739 (single value listed).", "Measured on CuSO4 (hydrocyanite): refractive index 1.733 (at 589 nm, single value).", "Measured on CuSO4 (hydrocyanite, orthorhombic): refractive index 1.733 (at 589 nm, single value listed).", "Measured on CuSO4 (hydrocyanite): refractive index 1.733 (at 589 nm).", "Measured on CuSO4 (chalcocyanite, Pnma): refractive index 1.733 (at 589 nm)."], "ground_state": {"method": "r²SCAN", "program": "dft", "energy_above_hull_meV_per_atom": 110, "magnetic_order": "antiferromagnetic"}, "notes_on_the_results": {"notes": ["Every transition is moved up by 2.23 eV, which makes the least direct gap 3.37 eV, as in HSE06. The band gap in HSE06 is 3.16 eV, and without phonons nothing is absorbed between the two.", "The transition across r²SCAN's least direct gap, at a point near k = (0.35, 0.15, 0), is weak: its Kane energy 2|p|²/m is 0.04 eV, as a mean over polarisations (0.03 across c and 0.05 along c). No transition at that point up to 3.0 eV higher has a mean Kane energy of 1 eV. But absorption is strong just above that gap, so the transition across the least direct gap doesn't describe the edge.", "Up to 10 eV, the mean ε₂, smoothed by 0.1 eV, has 5 peaks, of which the lowest in energy and the most prominent are 4.7 at 3.5 eV, 3.6 at 4.0 eV, 0.79 at 6.6 eV and 0.71 at 7.5 eV.", "Sunlight (AM1.5G) offers 1.2 mA/cm² above the band gap of 3.16 eV, of which a film 500 nm thick on a mirror, with no reflection at its front, absorbs 0.7 by direct transitions. With only the radiative loss of a perfect absorber with that gap, a film's efficiency would be 1.8%. That is as uncertain as the absorption near the edge.", "The shift exceeds the gap that it corrects, so the strength of the absorption near the edge is uncertain. Where that absorption is strong, the index is uncertain too, even at long wavelengths. In a magnet one shift for all transitions is crude, and those within an ion's own shell, which colour many such crystals, are missing.", "The remaining notes are on the crystal's structure and ground state.", "The crystal's relaxation moved far from the starting structure.", "The crystal lies 110 meV per atom above another structure of this formula, a measured one (COD 9009830) in space group Pnma.", "Without a U, the gap in r²SCAN of a compound with moments on an open d shell can be several times too narrow."]}, "run_times": {"this_property": ["HSE06 single point with band energies (12 atoms, 54 k-points, bands at 9 k-points, spin-polarised): 67 s on 16 vCPUs (Intel Xeon).", "r²SCAN single point with independent-particle optics (12 atoms, 256 k-points, 84 bands, k·p interpolation between the k-points, spin-polarised): 2.5 min on 4 vCPUs (Intel Xeon).", "r²SCAN single point with independent-particle optics (12 atoms, 256 k-points, 1 k-point for the optics, 16 empty bands, spin-polarised): 1.9 min on 4 vCPUs (Intel Xeon).", "Together these used 36 vCPU-minutes."]}}